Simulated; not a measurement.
{"formula": "In2S3", "space_group": "R-3c", "property": "spin–orbit splittings at the band edges", "method": {"name": "r²SCAN with spin–orbit coupling", "program": "dft", "known_error": "In our tests on 11 semiconductors with no atom heavier than tellurium, r²SCAN's split-off energies were typically 5% under the measured ones (in Carrier and Wei, arXiv:cond-mat/0403409), while its gaps are usually too narrow, and its spin splittings have had only one test against measurement (Sakano et al., arXiv:1205.3005)."}, "notes": ["The bands, and so the gap, were made self-consistent with spin–orbit coupling, with no atom moved.", "The crystal has an inversion, which with time reversal keeps every level twofold, so no band's spins are split.", "Coordinates of k are in the reciprocal axes of the conventional cell.", "The remaining notes are on the crystal's structure and ground state.", "The measured crystal that matches it was made under high pressure, and may be only metastable at normal pressure.", "A real form can lie above another if it is made at high pressure or temperature. DFT can also misrank two forms, as r²SCAN puts rutile above anatase, and hcp Co above bcc."], "structure": {"cell": {"a": 6.601, "c": 17.728}, "sites": [["In", "12c", 0, 0, 0.1455], ["S", "18e", 0.2995, 0, 0.25]], "relaxed_in": "r²SCAN", "starting_structure": "a measured one from the Crystallography Open Database"}, "values": {"r²SCAN_gap_without_the_coupling_eV": 1.01, "r²SCAN_gap_with_the_coupling_eV": 1.01, "valence_top_at": "near k = (0.17, 0.17, 0)", "conduction_bottom_at": "Γ", "valence_spin_splitting_meV": 0, "valence_spin_splitting_coefficient_α_eV_Å": 0, "conduction_spin_splitting_meV": 0, "conduction_spin_splitting_coefficient_α_eV_Å": 0}, "measured": ["Measured on In2S3 (β, I41/amd): band gap 2.1 eV (indirect).", "Measured on In2S3 (β, I41/amd): band gap 2.0 eV (direct).", "Measured on In2S3 (I41/amd): band gap 2.1 eV."], "ground_state": {"method": "r²SCAN", "program": "dft", "energy_above_hull_meV_per_atom": 21, "magnetic_order": "none"}, "notes_on_the_results": {"notes": ["Without the coupling, neither edge is a threefold level that lies clear of the other bands, so no split-off energy is given.", "The remaining notes are on the crystal's structure and ground state.", "The crystal lies 21 meV per atom above another structure of this formula, a measured one (COD 4000813) in space group I4_1/amd.", "At its size, the gap in r²SCAN is typically 20 to 40% too narrow, by our tests, and can be under half the real one."]}, "run_times": {"this_property": ["r²SCAN+SOC single point with band energies (10 atoms, 50 k-points, with a search for the band edges): 35 s on 16 vCPUs (AMD EPYC)."]}}